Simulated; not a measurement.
{"formula": "Li6Ho(BO3)3", "space_group": "P2_1/c", "property": "point defect", "of": {"defect": "B vacancy", "site": ["B", "4e", 0.4145, 0.6354, 0.3381]}, "method": {"name": "r²SCAN supercell at one k-point, searched from several starting structures in PBEsol, corrected for its size, and set against HSE06's band edges", "program": "VASP 6.6.1, with our DFT code for the band edges and the permittivity, and pydefect 0.10.1 for the correction"}, "notes": ["Only the nearest neighbours are listed, so longer bonds may be left out.", "The remaining notes are on the crystal's structure and ground state.", "Ho is calculated as trivalent, with its 4f electrons held in the core, so their moment and levels are left out. Its PAW file is pslibrary's, regenerated with an added f projector that was set by agreement with VASP.", "The gap in r²SCAN is usually too narrow, but the 4f levels that are left out, above all Pr's and Tb's, can really lie inside a wide gap, and make the real one narrower still."], "caution": "Some of these results are doubtful; see the notes after them.", "structure": {"cell": {"a": 7.144, "b": 16.285, "c": 6.611, "beta": 105.28}, "sites": [["Li", "4e", 0.0459, 0.03, 0.1705], ["Li", "4e", 0.0609, 0.7049, 0.0457], ["Li", "4e", 0.1936, 0.5347, 0.0557], ["Li", "4e", 0.2154, 0.2058, 0.8657], ["Li", "4e", 0.3643, 0.0531, 0.9166], ["Li", "4e", 0.4291, 0.0037, 0.3236], ["Ho", "4e", 0.4194, 0.6903, 0.8475], ["B", "4e", 0.0599, 0.6155, 0.6892], ["B", "4e", 0.2147, 0.1213, 0.5001], ["B", "4e", 0.4145, 0.6354, 0.3381], ["O", "4e", 0.0363, 0.0884, 0.4141], ["O", "4e", 0.0782, 0.6987, 0.7292], ["O", "4e", 0.1076, 0.0788, 0.9241], ["O", "4e", 0.2237, 0.5685, 0.7711], ["O", "4e", 0.2409, 0.2032, 0.5581], ["O", "4e", 0.3526, 0.6854, 0.1648], ["O", "4e", 0.3818, 0.0744, 0.5401], ["O", "4e", 0.4104, 0.5525, 0.3238], ["O", "4e", 0.491, 0.674, 0.5289]], "relaxed_in": "r²SCAN", "starting_structure": "a measured one from the Crystallography Open Database"}, "values": {"stable_charges": null, "transition_levels": null, "formation_energy_with_fermi_level_at_valence_band_top_eV": null, "formation_energy_with_fermi_level_in_mid_gap_eV": null}, "ground_state": {"method": "r²SCAN", "program": "our DFT code", "energy_above_hull_meV_per_atom": 2, "magnetic_order_without_4f_moments": "none"}, "notes_on_the_results": {"notes": ["Charges from +3 to −3 were calculated, in a supercell of 228 atoms whose images lie 10.9 Å apart. There, at one mean-value k-point, away from Γ, VASP relaxed 45 defect structures with PBEsol, and then, with r²SCAN, the best at each charge that the defect held. A relaxation stops, often at its first step in the second functional, once it is predicted to gain under 4 meV more in the first or 8 meV in the second, and that gain is counted. One that runs out of steps may have up to 50 meV left. The size correction (after Kumagai and Oba) uses a static permittivity of 6.9 to 9.0 by axis. Of two sites it is on the one that is lowest at a charge of −3, by 1.28 eV in PBEsol. Its other charges were started only there, and on another site its levels may differ.", "The band edges are HSE06's, by our DFT code, 6.6 eV apart. Aligned by the mean electrostatic potential, HSE06's valence-band top lies 0.84 eV below r²SCAN's, and its conduction-band bottom 0.33 eV above r²SCAN's, whose gap is 5.42 eV with the supercell's settings. The 4f electrons of Ho are held in the core, so any band edge, level or trapping that they would bring is left out. Unless it is said below, a deep level stays put while those edges move, so its depth changes by that edge's shift.", "The defect's levels aren't settled, since at a charge of +3 and −1 a run didn't finish or didn't settle.", "The study goes on without counting those runs of the defect, so none of the numbers below is settled. As the Fermi level rises through the gap, the defect's charge goes from +2 to +1, then −1, then −3. (+2/+1) lies 0.70 eV above the valence-band top and 5.89 eV below the conduction-band bottom. (+1/−1) lies 2.03 eV above the valence-band top and 4.56 eV below the conduction-band bottom. It takes more than one electron at once (negative U), and there the charge 0 lies 0.12 eV higher. (−1/−3) lies 3.29 eV above the valence-band top and 3.30 eV below the conduction-band bottom. It takes more than one electron at once, but there the charge −2 lies 0.05 eV higher, so near that a negative U isn't shown.", "At a charge of −3, one Li atom nearby moves 1.1 Å towards the site, and then has 3 O at 1.85 to 2.06 Å and 1 Li at 2.24 Å, while 2 other Li atoms move 0.9 Å towards the site. At a charge of −1, one Li atom nearby moves 1.3 Å towards the site, and then has 3 O at 1.82 to 1.87 Å, and two O have formed a bond of 1.50 Å. At a charge of +1, one O atom nearby moves 1.0 Å, into the empty site, and then has 2 O at 1.46 Å. At a charge of +2, with one unpaired electron and 90% of the atoms' spin on three O, one O atom nearby moves 1.1 Å, into the empty site, and then has 2 O at 1.35 Å.", "Formation energy, not settled: 2.42 eV with the Fermi level in mid-gap (0.97 eV at the valence-band top and −7.47 eV at the conduction-band bottom), under the conditions of growth that favour the defect most, with a chemical potential, counted from the element at 0 K, of −5.55 eV for B, in equilibrium with O₂ gas at 1000 K and 1 bar, solid HoBO₃ from the Materials Project and solid Ho₂O₃ from the Materials Project. Under the conditions that favour it least, it costs 5.45 eV more. Where the energy is below zero, the defect would form until it had moved the Fermi level. These energies put the crystal 2 meV per atom above its competing phases of other formulas, which is within the functional's error, so it is taken as level with them, which narrows the chemical potentials' range or fixes them.", "At a charge of −2 the defect can capture a hole from the valence-band top, which frees 3.34 eV. Its luminescence isn't settled, since its levels aren't, so these numbers are only for information. The atoms then move, by 7.8 amu^½ Å in mass-weighted distance, and give 2.69 eV to phonons, so the emission peaks at 0.65 eV. Of that relaxation, 0.31 eV is the correction for the cell's size, mostly for the ions' polarisation beyond it. The motion and its forces are only those within the cell. By the forces that set off that motion, the phonons' mean energy is 21 meV, and so the Huang–Rhys factor is 128. That makes the band 0.56 eV wide at half its height in the cold, and 0.90 eV at 300 K. The two states' parabolas cross 0.04 eV up, which is the classical barrier to capture without light. Any error in HSE06's gap passes into these energies. This capture is at the level (−1/−2), 3.34 eV above the valence-band top and 3.25 eV below the conduction-band bottom. That isn't among the levels above, since the state at a charge of −2 misses being stable by 0.05 eV where it comes nearest. In that state, with one unpaired electron and 67% of the atoms' spin on one O, one Li atom nearby moves 1.1 Å towards the site, and then has 3 O at 1.94 to 2.08 Å and 1 Li at 2.36 Å, while one other Li atom moves 0.9 Å towards the site.", "At a charge of +3 and −1 at least one starting structure didn't settle, or rearranged the whole cell, and is left out. It didn't settle on every site, so a lower one may have been missed. At a charge of −1 or above, the vacancy's holes can bond the anions around it in many ways. So further starting structures brought those anions together, or moved one towards the empty site. The most promising new structures, if any, were also relaxed in r²SCAN, and count where it finds them clearly lower. A still lower one isn't ruled out."], "on_the_method": {"known_error": "This sort of defect wasn't checked systematically, but donors' levels deeper than 0.1 eV were 0.4 eV from measured ones on average, and anion vacancies' 0.6 eV; formation energies were 0.5 eV off for Schottky and Frenkel pairs, nearly all in halides, and a like calculation of neutral oxygen vacancies was 0.8 eV off."}}, "run_times": {"this_property": ["Our DFT code, r²SCAN single point (76 atoms, 16 k-points): 13 s on 16 vCPUs (AMD EPYC).", "Our DFT code, HSE06 single point (76 atoms, 10 k-points): 3.0 min on 32 vCPUs (AMD EPYC).", "Our DFT code, r²SCAN single point with band energies (76 atoms, 24 k-points, bands at 4 k-points): 19 s on 16 vCPUs (AMD EPYC).", "Our DFT code, r²SCAN DFPT Γ-point phonons, permittivity and Born charges with their ground state (76 atoms, 16 k-points): 1.8 h on 16 vCPUs (AMD EPYC).", "pydefect, finite-size charge corrections, 46 runs: 3 to 5 s each on 4 vCPUs, summing to 2.8 min.", "Its runs, timed or not, include those on the perfect crystal, and any on an element, but not those behind its hull of competing phases."]}}